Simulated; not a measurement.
{"formula": "Na3CrNp2S6", "space_group": "C2/m", "property": "orbital make-up of the electronic states", "method": {"name": "r²SCAN, with Löwdin's projections of the states", "program": "our DFT code", "known_error": "In our tests on 61 crystals, our DFT code and VASP agreed within 0.05 eV on a centre and 1 point on a share nine times in ten, but another choice of orbitals often changes a share by 10 to 60% of itself, and typically moves a centre by 0.1 eV, or by 0.3 for an early metal's d and 0.7 for a metal's p."}, "notes": ["Our DFT code projects the states on free atoms' orbitals, made orthogonal by Löwdin's method, and our own script averages over energy, so counts and shares are approximate.", "A shell's centre is the mean energy of the middle 80% of its filled states, over all its element's atoms, and its marks are the means around their 10% and 90% points. Its count includes its share of the bonds, so a formally empty shell has one too.", "In reality the 5f states of Np are much changed by spin–orbit coupling and by correlation, which are left out, so their figures are only a rough guide.", "The shares of the highest filled and the lowest empty state are means over any states that are degenerate with them. Those within 0.3 eV can differ, since a flatter band nearby can outweigh that state.", "The rest of the states lies in shells that aren't named, such as most elements' outer s, or in no orbital, as between the atoms. Most metals' empty p shells aren't projected on, so their neighbours' counts and shares take in part of that weight.", "The d shell of Np is wide enough to take in part of the neighbours' states, so its weight in the filled states can be too high.", "The remaining notes are on the crystal's structure and ground state.", "A partly filled 5f shell has several states in r²SCAN, and a calculation can end in one that is up to 0.1 eV per atom above the lowest, with another gap and another ranking of the magnetic orders.", "The ground state's moments on neptunium are the spins alone, without the orbital moments that spin–orbit coupling brings. The real moments on neptunium, and their order, may be quite different, or they may vanish.", "r²SCAN puts the filled 5f levels of neptunium too high and the empty ones too low, so the real gap may be much wider than r²SCAN's.", "The ground state's two gaps alone don't show whether spin–orbit coupling has inverted the bands.", "With spin–orbit coupling a gap in r²SCAN is usually too narrow, unless the bands are inverted, so it needn't be nearer the real one than the gap without.", "r²SCAN can choose the wrong magnetic order, or give one to a crystal that really has none."], "caution": "The crystal's structure or ground state is in some doubt; see the notes after the results.", "values": {"filled_shells": {"Cr 3d": {"electrons_per_atom": 4.6, "centre_eV": -3.01, "lower_mark_eV": -4.9, "upper_mark_eV": -1.8}, "Np 6d": {"electrons_per_atom": 2.0, "centre_eV": null, "lower_mark_eV": null, "upper_mark_eV": -2.5}, "Np 5f": {"electrons_per_atom": 4.2, "centre_eV": -0.7, "lower_mark_eV": -2.4, "upper_mark_eV": -0.2}, "S 3p": {"electrons_per_atom": 4.8, "centre_eV": -3.41, "lower_mark_eV": -4.7, "upper_mark_eV": -2.3}}, "shares_within_0.3_eV_of_the_valence_band_top_percent": {"Np 5f": 79, "S 3p": 14, "Np 6d": 3, "Cr 3d": 2, "the rest": 2}, "shares_within_0.3_eV_of_the_conduction_band_bottom_percent": {"Cr 3d": 43, "S 3p": 28, "Np 5f": 15, "Np 6d": 7, "the rest": 8}, "shares_of_the_highest_filled_state_percent": {"Np 5f": 73, "S 3p": 24, "Np 6d": 2, "the rest": 1}, "shares_of_the_lowest_empty_state_percent": {"Cr 3d": 47, "S 3p": 24, "Np 5f": 13, "Np 6d": 6, "the rest": 10}, "other_spins_edge_below_the_valence_band_top_eV": 2.0, "other_spins_edge_above_the_conduction_band_bottom_eV": 0.85, "top_and_bottom_have_opposite_spins": false}, "structure": {"cell": {"a": 6.865, "b": 11.73, "c": 6.982, "beta": 108.8}, "sites": [["Na", "2a", 0, 0, 0], ["Na", "4g", 0, 0.3368, 0], ["Cr", "2d", 0, 0.5, 0.5], ["Np", "4h", 0, 0.1701, 0.5], ["S", "4i", 0.2704, 0, 0.716], ["S", "8j", 0.2297, 0.3472, 0.7249]], "relaxed_in": "r²SCAN", "starting_structure": "a calculated one from the Alexandria database"}, "ground_state": {"method": "r²SCAN", "program": "our DFT code", "energy_above_hull_meV_per_atom": 55, "magnetic_order": "ferromagnetic", "kind_of_order_is_decided_in_this_method": false}, "notes_on_the_results": {"notes": ["Part of Np 6d lies far down, among the s bands, which pull its lower mark down to −13.2 eV, and can pull its centre too, which comes out at −5.24 eV, so neither is given as a value.", "Energies are from the valence-band top, and states are counted down to −12 eV, or −17 for Cr 3d, Np 6d and S 3p. A shell may have gaps between its marks, so its centre is a mean and needn't be a level. Weight in a distant band can pull a mark far out, and the centre too.", "The remaining notes are on the crystal's structure and ground state.", "The magnetic order is undecided, since an order that lay near or below parallel spins in rougher runs has no final run on this structure."]}, "run_times": {"this_property": ["Our DFT code, r²SCAN single point with density of states (24 atoms, 60 k-points, 432-point k-mesh for the density of states, spin-polarised): 69 min on 16 vCPUs (Intel Xeon)."]}}